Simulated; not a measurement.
{"formula": "CsYO2", "space_group": "P6_3/mmc", "property": "refractive index and optical absorption", "method": {"name": "r²SCAN by independent particles, moved to HSE06's gap, without excitons, local fields, phonons or spin–orbit coupling", "program": "dft", "known_error": "In our tests on 54 crystals with direct gaps over 1.2 eV, it missed the refractive index measured below the gap by 3% on average, while Abbe numbers were about a quarter too high, and absorption near the edge was often only half the measured."}, "notes": ["The remaining notes are on the crystal's structure and ground state.", "The gap in r²SCAN is typically 20 to 30% too narrow, by our tests."], "structure": {"cell": {"a": 3.534, "c": 13.655}, "sites": [["Cs", "2c", "1/3", "2/3", 0.25], ["Y", "2a", 0, 0, 0], ["O", "4f", "1/3", "2/3", 0.5823]], "relaxed_in": "r²SCAN", "starting_structure": "a calculated one from the Materials Project"}, "values": {"refractive_index_at_long_wavelengths": 1.91, "electronic_permittivity": 3.65, "refractive_index_at_589_nm": 1.95, "refractive_index_at_589_nm_by_polarisation": {"across c": 1.96, "along c": 1.92}, "birefringence_at_long_wavelengths": 0.042, "birefringence_at_589_nm": 0.041, "abbe_number": 38, "onset_of_direct_absorption_at_1_per_μm_eV": 4.54, "onset_above_band_gap_eV": 0.32, "onset_of_direct_absorption_at_10_per_μm_eV": 5.75, "direct_absorption_at_589_nm_per_μm": 0, "efficiency_of_an_ideal_solar_cell_0.5_μm_thick_by_direct_absorption_percent": 0.0}, "ground_state": {"method": "r²SCAN", "program": "dft", "energy_above_hull_meV_per_atom": 0, "magnetic_order": "none"}, "notes_on_the_results": {"notes": ["Every transition is moved up by 0.91 eV, which makes the least direct gap 4.50 eV, as in HSE06. The band gap in HSE06 is 4.22 eV, and without phonons nothing is absorbed between the two.", "The transition across r²SCAN's least direct gap, at M, is weak: its Kane energy 2|p|²/m is 0.53 eV, as a mean over polarisations (0.00 across c and 1.6 along c). The first transition at that point whose mean Kane energy is 1 eV or more lies 1.73 eV higher.", "Some polarisation reaches 1 per μm at 4.50 eV, and at 4.83 eV all of them do, a spread of 0.32 eV. By axis, it is first reached at 4.83 eV across c and 4.50 eV along c.", "Up to 12 eV, the mean ε₂, smoothed by 0.1 eV, has peaks of 4.3 at 7.5 eV, 4.7 at 8.8 eV and 4.3 at 10.9 eV.", "The onsets share the error of HSE06's gap. In our tests on crystals other than halides to which it gave 4 to 6 eV, HSE06 missed 14 measured band gaps by 0.4 eV on average, nearly always too narrow, and 28 edges of absorption by as much, either way."]}, "run_times": {"this_property": ["HSE06 single point with band energies (8 atoms, 54 k-points, bands at 3 k-points): 10 s on 16 vCPUs (AMD EPYC).", "r²SCAN single point with independent-particle optics (8 atoms, 128 k-points, 72 bands, k·p interpolation between the k-points): 15 s on 4 vCPUs (AMD EPYC).", "r²SCAN single point with independent-particle optics (8 atoms, 128 k-points, 1 k-point for the optics, 27 empty bands): 4 s on 4 vCPUs (AMD EPYC).", "Together these used 3.9 vCPU-minutes."]}}